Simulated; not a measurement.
{"formula": "NiCl2", "space_group": "R-3m", "property": "the electronic and static permittivities, Born charges and optical vibrations at Γ", "method": {"name": "the dielectric response, starting from the crystal as relaxed in PBE+D3", "program": "our DFT code", "run_in": "PBE+D3", "as_run": ["Our DFT code calculated the response to a field and the vibrations at Γ by perturbation theory in PBE+D3, for the relaxed crystal, in its magnetic order."], "by_quantity": ["birefringence: PBE+D3, of the electrons alone, at long wavelengths; in size", "refractive index: PBE+D3, of the electrons alone, at long wavelengths"], "in_general": "Perturbation theory gives the electronic permittivity and, except in most magnets, the Born charges. Where it can't take the ground state's functional, another stands in. Harmonic vibrations give the ions' part. Against measurements, r²SCAN's electronic permittivity was typically 5% off (HSE06's 2%), at worst 31% high or 66% low, and the top frequency 3%. Across 120 crystals, r²SCAN's static permittivity was typically 4% off below 20, and 21% above. Our DFT code gives the electrons' response and force constants. A repeat uses VASP. Our own scripts take slopes where runs give only forces or Berry phases, impose symmetry and sum rules, find the modes, and apply Gonze and Lee's formulas.", "caveats": ["In our tests r²SCAN's ε∞ was 7% above measurement in GaAs, but 29% in Cu₂O, whose band edge has d states."]}, "notes": ["Our DFT code calculated the response to a field and the vibrations at Γ by perturbation theory in PBE+D3, for the relaxed crystal, in its magnetic order."], "caution": "Some of these results are doubtful; see the notes after them.", "structure": {"cell": {"a": 3.453, "c": 17.057}, "sites": [["Ni", "3a", 0, 0, 0], ["Cl", "6c", 0, 0, 0.2566]], "relaxed_in": "PBE+D3", "starting_structure": "a measured one from the Crystallography Open Database"}, "values": {"electronic_permittivity": 5.25, "static_permittivity": 6.9, "refractive_index": 2.291, "birefringence": 0.43, "lowest_optical_vibration_at_Γ_in_cm⁻¹": 168, "highest_vibration_at_Γ_without_the_longitudinal_shift_in_cm⁻¹": 261, "highest_vibration_at_Γ_with_the_longitudinal_shift_in_cm⁻¹": 265}, "notes_on_the_results": {"notes": ["Electronic permittivity ε∞, with the ions held: 5.88 in the plane of a and b and 3.98 along c, with a mean of 5.25. Well below the gap and above the vibrations, the mean gives a refractive index of 2.291, and the birefringence is 0.430, with the lower index for a field along c. In PBE+D3, whose gaps are usually too narrow, the least direct gap is only 1.38 eV, so the index and the figures that follow from it may be too large. In our tests r²SCAN's ε∞ was 7% above measurement in GaAs, but 29% in Cu₂O, whose band edge has d states.", "Born charges in e, as means over directions: Ni +1.65 (principal values +0.86, +2.05 and +2.05), Cl −0.83 (principal values −1.02, −1.02 and −0.43).", "Static permittivity, with the ions free and the cell held: 8.16 in the plane of a and b and 4.28 along c, with a mean of 6.87. Of the 1.62 that the ions add to the mean, 1.52 comes from the vibration at 219 cm⁻¹ (kinetic energy 55% Ni and 45% Cl). The polar vibrations' mean frequency, weighted by what each adds and taken over inverse squares, is 221 cm⁻¹.", "Optical vibrations at Γ, without the longitudinal shift, in cm⁻¹: 168 (×2), 219* (×2), 255*, 261. Those marked * are infrared-active. The lowest one's kinetic energy is 100% Cl, and the highest one's 100% Cl. With the field that a long polar wave brings, the highest frequency in any direction is 265 cm⁻¹, and that vibration's kinetic energy is 55% Ni and 45% Cl."], "on_the_method": {"caveats": ["In PBE+D3, whose gaps are usually too narrow, the least direct gap is only 1.38 eV, so the index and the figures that follow from it may be too large.", "D3's coefficients change steeply with this crystal's size, which may have given it a false cell, energy, modulus or magnetic order."]}}, "run_times": {"this_calculation": ["Our DFT code, PBE+D3 DFPT Γ-point phonons, permittivity and Born charges with their ground state (6 atoms, 196 k-points, 448-point k-mesh for the field's response in a reduced basis, spin-polarised): 1.9 min on 16 vCPUs (AMD EPYC)."]}}